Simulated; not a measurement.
{"formula": "Nb8Mo", "space_group": "I4/mmm", "property": "optical response and colour of a metal", "method": {"name": "r²SCAN", "program": "dft", "known_error": "In our tests on 21 metals, its reflectance near 633 nm missed the measured one by 4 percentage points in the median, but by 19 to 28 in copper, TiN and AuAl₂, and in an earlier test by 38 in VN."}, "notes": ["The spectrum is that of independent particles, without local fields or spin–orbit coupling. The free electrons' damping isn't calculated, but taken as 0.1 eV. The transitions between bands are smeared by 0.1 eV, and their lifetimes, which would smooth peaks and dips, are left out.", "A reflectance is a flat surface's at normal incidence, and the colour is that of its mirror reflection in daylight. They and ε are means over polarisations. The film is free-standing and has that mean ε, and the sunlight is AM1.5G. The sphere is far smaller than the wavelength, and a value for a range is a mean over photon energy.", "The lowest plasmon is taken as the first energy at which ε₁ rises through zero with an ε₂ under 2, or under 5 if that zero is sharp. The strongest peak of energy loss can lie far higher. Over 8 eV ε₁ often grazes zero, so the plasmon can be many eV wide, and another zero could have counted. Its energy hasn't been tested against measurement."], "structure": {"cell": {"a": 9.872, "c": 3.275}, "sites": [["Nb", "8h", 0.3372, 0.3372, 0], ["Nb", "8i", 0.3335, 0, 0], ["Mo", "2a", 0, 0, 0]], "relaxed_in": "r²SCAN", "starting_structure": "a calculated one from the Alexandria database"}, "values": {"unscreened_plasma_energy_of_free_electrons_eV": 7.34, "least_unscreened_plasma_energy_over_polarisations_eV": 6.88, "polarisation_of_plasmon_and_onset": "along c", "lowest_plasmon_eV": 10.75, "interband_onset_eV": null, "reflectance_percent": {"450 nm": 59, "550 nm": 56, "633 nm": 57, "650 nm": 58}, "permittivity_at_633_nm": {"ε1": -2.4, "ε2": 22}, "interband_ε2": {"0.5 eV": 75, "0.75 eV": 22, "1 eV": 14, "1.25 eV": 16, "1.5 eV": 17, "2 eV": 22, "3 eV": 19, "5 eV": 21}, "plasmonic_quality_−ε1/ε2_at_633_nm": 0.11, "colour_CIELAB": {"L*": 80, "a*": 1, "b*": -2, "C*": 2}, "sunlight_absorbed_by_an_opaque_piece_percent": 31, "daylight_through_a_10_nm_film_percent": 19, "width_of_hyperbolic_range_eV": 0.0, "absorption_of_a_small_sphere_in_water_um2_per_um3": {"400 to 700 nm": 12, "700 to 1350 nm": 4.5}, "mean_interband_ε2_from_800_to_2500_nm": 22}, "ground_state": {"method": "r²SCAN", "program": "dft", "energy_above_hull_meV_per_atom": 6, "magnetic_order": "none"}, "notes_on_the_results": {"notes": ["The free electrons' plasma energy is 7.34 eV (6.9 across c and 8.2 along c). The plasmon is given for light polarised along c, where the crystal conducts best. That polarisation's ε₁ first rises through zero at 4.15 eV, but with an ε₂ of 16 that is too damped to count as a plasmon. The lowest zero that is sharp, or has little loss, is the plasmon at 10.75 eV.", "Up to 8 eV, the mean ε₂ of the transitions between bands has local peaks of 24 at 2.6 eV and 25 at 4.8 eV. For light polarised along c, the ε₂ of the transitions between bands is already over 1 at 0.3 eV, the lowest energy that is looked at, so no onset is given. A clear window, in which it stays under 1 just above the plasmon, is looked for only where the plasmon lies under 5 eV.", "Between 0.5 and 5 eV, a small sphere of it in water absorbs with its most prominent peak at 4.04 eV, where its cross-section for each volume is 26 μm² per μm³ and ε is −0.83 + 16i for the polarisation that absorbs most. The sphere's plasmon needs ε₁ near −3.5 and a small ε₂.", "From 3.73 eV to 4.15 eV, ε₁ is negative for one polarisation and positive for another. But to count as hyperbolic it has to be larger in size than ε₂ in both, and no such range is 0.05 eV wide. Within that stretch it comes nearest at 4.03 eV, where ε is 0.83 + 16i across c and −0.86 + 16i along c."]}, "run_times": {"this_property": ["r²SCAN single point with independent-particle optics (9 atoms, 375 k-points, 93 empty bands): 16 min on 4 vCPUs (AMD EPYC)."]}}